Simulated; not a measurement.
{"formula": "ZnMn4O8", "space_group": "R-3m", "property": "magnetic ground state among collinear orders", "method": {"name": "r²SCAN+U (U = 1.7 eV on Mn)", "program": "dft", "known_error": "On oxides and halides with a U in our tests, it told rightly whether a magnet has a net moment or is an antiferromagnet in 158 of 184, missed measured ordered moments by 0.3 μB on average, and gave an order to 10 of 11 that really have none. Its competing phases and elements may have used any of our builds. Put on one zero, their energies agreed within 0.13 meV per atom in nine of ten, but about one magnetic run in fifty ended in another state."}, "notes": ["The moments are spins alone, and a site's is that within a sphere whose radius is about 0.4 of its atom's shortest bond.", "A label such as Mn1 counts that element's sites, in the structure's order.", "In our tests on oxides, the gap in r²SCAN with a U missed measured ones by 0.5 eV on average, and was about as often too wide as too narrow."], "caution": "Some of these results are doubtful; see the notes after them.", "values": {"magnetic_order": "antiferromagnetic", "kind_of_order_is_decided_in_this_method": false, "net_moment_μB_per_formula_unit": 0.0, "site_moments_μB": {"Mn1": [4.14, -4.14], "Mn2": [2.69, -2.69], "O1": [0.09, -0.09], "O2": [0.06, -0.06]}, "list_of_orders": [{"order": "the ground state's order (spins opposed in all of the Mn1–Mn2 pairs at 2.95 Å and none at 5.21 Å)", "energy_meV_per_magnetic_atom": -18.7}, {"order": "spins opposed in all of the Mn1–Mn2 pairs at 2.95 Å and all at 5.21 Å", "energy_meV_per_magnetic_atom": -18.2}, {"order": "spins opposed in none of the Mn1–Mn2 pairs at 2.95 Å and all at 5.21 Å", "energy_meV_per_magnetic_atom": -0.5}, {"order": "parallel spins", "energy_meV_per_magnetic_atom": 0}]}, "structure": {"cell": {"a": 5.863, "c": 14.855}, "sites": [["Zn", "3a", 0, 0, 0], ["Mn", "3b", 0, 0, 0.5], ["Mn", "9d", 0.5, 0, 0.5], ["O", "6c", 0, 0, 0.2316], ["O", "18h", 0.1503, 0.8497, 0.098]], "relaxed_in": "r²SCAN+U (U = 1.7 eV on Mn)", "starting_structure": "a calculated one from the Alexandria database"}, "ground_state": {"method": "r²SCAN+U", "program": "dft", "energy_above_hull_meV_per_atom": 102}, "notes_on_the_results": {"notes": ["By their coarse meshes of k-points, the list's energies can be several meV off.", "In r²SCAN the crystal comes out ferrimagnetic instead.", "Learned potentials relaxed some other structures of this formula and put them higher, and DFT didn't calculate them, so one may still be lower.", "The magnetic order is undecided, since the lowest states are too close to rank with confidence. One of them has a net moment of 4.0 μB per formula unit, and the values are for another. Spins are opposed in all of the Mn1–Mn2 pairs at 2.93 Å and in none of the Mn2–Mn2 pairs at 2.93 Å.", "This is the lowest state found from nine collinear starts. The list's distances and energies, per Mn, are from rougher runs with fewer k-points, on the structure relaxed from parallel spins. With the two compared states relaxed and with the full k-points, this state lies 21 meV per Mn below parallel spins. The gap depends on the order: in r²SCAN+U and on the same k-points, another state, with a net moment of 4.0 μB per formula unit, has no gap. The list leaves out further states, from +9.7 up.", "The electrons with a U may settle in several states, and this is the lowest that a search found in this cell."]}}